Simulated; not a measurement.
{"formula": "Y7Mg2Co2", "space_group": "Imm2", "property": "electric field gradients and quadrupole couplings", "method": {"name": "r²SCAN", "program": "dft", "known_error": "In our tests on 74 crystals, none a known magnet or with a U, 83 quadrupole couplings lay typically 10% from the measured ones, but small ones can be far off, and in four salts with nearly degenerate d orbitals Fe's Mössbauer splittings were mostly 1.6 to 3 times too large."}, "notes": ["The gradients are for atoms at rest. Vzz is the tensor's principal value of largest size. A coupling is the size of eQVzz/h, for the isotope's tabulated quadrupole moment Q (Stone, IAEA, INDC(NDS)-0833, 2021). A site's number counts its element's sites in the structure's order.", "The remaining notes are on the crystal's structure and ground state.", "r²SCAN puts the magnetic metals Cr, Fe and Co too low in energy beside many of their compounds, so one that has been made can seem unstable, most of all where that element is among its competing phases.", "r²SCAN can give a metal moments that are too large, or that the real one lacks, and can choose the wrong order."], "caution": "Some of these results are doubtful; see the notes after them.", "values": {"sites": {"Y1": {"Vzz_1e21_V_per_m2": 0.5, "asymmetry": 0.63}, "Y2": {"Vzz_1e21_V_per_m2": 1.82, "asymmetry": 0.9}, "Y3": {"Vzz_1e21_V_per_m2": -5.36, "asymmetry": 0.88}, "Y4": {"Vzz_1e21_V_per_m2": 3.21, "asymmetry": 0.41}, "Mg1": {"Vzz_1e21_V_per_m2": -1.41, "asymmetry": 0.85, "isotope": "25Mg", "quadrupole_coupling_size_MHz": 6.77, "highest_NQR_line_MHz": 1.84}, "Mg2": {"Vzz_1e21_V_per_m2": 0.7, "asymmetry": 0.88, "isotope": "25Mg", "quadrupole_coupling_size_MHz": 3.35, "highest_NQR_line_MHz": 0.903}, "Co": {"Vzz_1e21_V_per_m2": 5.86, "asymmetry": 0.94, "isotope": "59Co", "quadrupole_coupling_size_MHz": 59.6, "highest_NQR_line_MHz": 11.6}}}, "structure": {"cell": {"a": 3.578, "b": 17.261, "c": 9.778}, "sites": [["Y", "2a", 0, 0, 0], ["Y", "4d", 0, 0.1446, 0.4398], ["Y", "4d", 0, 0.3162, 0.6245], ["Y", "4d", 0, 0.3511, 0.2732], ["Mg", "2a", 0, 0, 0.6495], ["Mg", "2b", 0, 0.5, 0.786], ["Co", "4d", 0, 0.239, 0.9143]], "relaxed_in": "r²SCAN", "starting_structure": "a calculated one from the Alexandria database"}, "ground_state": {"method": "r²SCAN", "program": "dft", "energy_above_hull_meV_per_atom": 81, "magnetic_order": "antiferromagnetic"}, "notes_on_the_results": {"notes": ["By Löwdin's projections, Co's d orbitals hold 7.90 electrons, and dxy + dx²−y² − (dxz + dyz)/2 − dz² is +0.08, with z along the axis of Vzz. These counts move charge from anions to cations, so they compare only between sites with like neighbours, and to about 0.03 electron. A positive imbalance makes Vzz more positive, but uneven p orbitals, which aren't counted, often outweigh it.", "At Y1, Y2, Y3, Y4, Mg1 and Mg2, a coarser mesh of k-points may change the gradient by up to a quarter, or by 0.04 × 10²¹ V/m² where it is small.", "The gradients are those of the magnetic state, whose order, uneven filling of the orbitals or slight distortion can give a site a gradient or an asymmetry that the structure's symmetry forbids. Where it makes a site's atoms differ, the largest is given. Vzz runs from −5.54 to +5.86 at Co, from +1.69 to +1.82 at Y2, from −5.36 to −4.91 at Y3 and from +3.03 to +3.21 at Y4. An NQR line leaves out the hyperfine field of that order, which would split it.", "Where the asymmetry is near 1, Vzz's sign and axis say little."]}, "run_times": {"this_property": ["r²SCAN single point with electric field gradients, 2 runs (22 atoms, spin-polarised): 5.9 min (192 k-points) and 15 min (360 k-points) on 16 vCPUs (AMD EPYC).", "r²SCAN single point (22 atoms, 192 k-points, spin-polarised): 7.5 min on 16 vCPUs (AMD EPYC).", "Together these used 7.4 vCPU-hours."]}}